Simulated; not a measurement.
{"formula": "Cu2Pt(NH3)2(CN)6", "space_group": "P-3m1", "property": "refractive index and optical absorption", "method": {"name": "r²SCAN+rVV10 by independent particles, moved to HSE06's gap, without excitons, local fields, phonons or spin–orbit coupling", "program": "dft", "known_error": "In our tests on 54 crystals with direct gaps over 1.2 eV, it missed the refractive index measured below the gap by 3% on average, while Abbe numbers were about a quarter too high, and absorption near the edge was often only half the measured."}, "notes": ["Local fields would lower the index and the absorption most for light polarised perpendicular to its layers. In our tests on four layered semiconductors, that index less the one within the layers was 0.2 to 0.6 too high, so a large birefringence may be half the real one, and a small one many times too small or of the wrong sign. If p, d or f levels of Pt form a band edge, spin–orbit coupling mixes them, which can brighten a weak or forbidden transition, though not one that parity forbids.", "The onsets share the error of HSE06's gap. In our tests on nine compounds of Pd, Pt or Ir without moments, none an oxide, fluoride or chloride, HSE06 missed the measured gap by 0.3 eV on average, either way.", "Coordinates of k are in the reciprocal axes of the conventional cell.", "The remaining notes are on the crystal's structure and ground state.", "The gap in r²SCAN+rVV10 is typically 20 to 30% too narrow, by our tests."], "caution": "The crystal's structure or ground state is in some doubt; see the notes after the results.", "structure": {"cell": {"a": 7.713, "c": 5.727}, "sites": [["Cu", "2d", "1/3", "2/3", 0.4195], ["Pt", "1a", 0, 0, 0], ["C", "6i", 0.1242, 0.8758, 0.1979], ["N", "2d", "1/3", "2/3", 0.7777], ["N", "6i", 0.1992, 0.8008, 0.2988], ["H", "6i", 0.4035, 0.5965, 0.8458]], "relaxed_in": "r²SCAN+rVV10", "starting_structure": "a calculated one from the Materials Cloud three-dimensional crystals database, as copied in the data set Massive Atomic Diversity"}, "values": {"refractive_index_at_long_wavelengths": 1.83, "electronic_permittivity": 3.35, "refractive_index_at_589_nm": 1.89, "refractive_index_at_589_nm_by_polarisation": {"across c": 1.94, "along c": 1.78}, "birefringence_at_long_wavelengths": 0.134, "birefringence_at_589_nm": 0.158, "abbe_number": 18, "onset_of_direct_absorption_at_1_per_μm_eV": 3.85, "onset_above_band_gap_eV": 0.01, "onset_of_direct_absorption_at_10_per_μm_eV": 3.96, "direct_absorption_at_589_nm_per_μm": 0, "efficiency_of_an_ideal_solar_cell_0.5_μm_thick_by_direct_absorption_percent": 0.2}, "ground_state": {"method": "r²SCAN+rVV10", "program": "dft", "energy_above_hull_meV_per_atom": 263, "magnetic_order": "none"}, "notes_on_the_results": {"notes": ["Every transition is moved up by 1.38 eV, which makes the least direct gap 3.85 eV, as in HSE06. That is also its band gap, to within 0.02 eV.", "The transition across r²SCAN+rVV10's least direct gap, at a point near k = (0.42, 0, 0.49), is weak: its Kane energy 2|p|²/m is 0.04 eV, as a mean over polarisations (0.04 across c and 0.03 along c). That is summed over the 2 transitions within about 0.03 eV of the lowest. The first transition at that point whose mean Kane energy is 1 eV or more lies 2.25 eV higher.", "Up to 11 eV, the mean ε₂, smoothed by 0.1 eV, has peaks of 3.7 at 4.1 eV, 4.1 at 6.0 eV, 2.5 at 8.2 eV and 7.8 at 9.8 eV.", "The remaining notes are on the crystal's structure and ground state.", "The crystal's relaxation moved far from the starting structure."]}, "run_times": {"this_property": ["HSE06 single point with band energies (23 atoms, 36 k-points, bands at 3 k-points): 28 s on 16 vCPUs (AMD EPYC).", "r²SCAN+rVV10 single point with independent-particle optics, 2 runs (23 atoms, 80 k-points): 34 s (1 k-point for the optics, 38 empty bands) and 8.8 min (71 empty bands, k·p interpolation between the k-points) on 4 vCPUs (AMD EPYC).", "Together these used 45 vCPU-minutes."]}}